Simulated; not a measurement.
{"formula": "Cu4ZnW5O20", "space_group": "P1", "property": "electric field gradients and quadrupole couplings", "method": {"name": "r²SCAN+U (U = 3 eV on Cu and 3 eV on W)", "program": "dft", "known_error": "In our tests on 74 crystals, none a known magnet or with a U, 83 quadrupole couplings lay typically 10% from the measured ones, but small ones can be far off, and in four salts with nearly degenerate d orbitals Fe's Mössbauer splittings were mostly 1.6 to 3 times too large."}, "notes": ["The gradients are for atoms at rest. Vzz is the tensor's principal value of largest size. A coupling is the size of eQVzz/h, for the isotope's tabulated quadrupole moment Q (Stone, IAEA, INDC(NDS)-0833, 2021). A site's number counts its element's sites in the structure's order.", "Spin–orbit coupling is left out, which can move the gradients at and beside W. In our tests it moved some heavy elements' by next to nothing, and Bi's in Bi₂Se₃ by over half.", "The gradients are those of the magnetic state, whose order, uneven filling of the orbitals or slight distortion can give a site a gradient or an asymmetry that the structure's symmetry forbids. Where it makes a site's atoms differ, the largest is given. An NQR line leaves out the hyperfine field of that order, which would split it.", "The remaining notes are on the crystal's structure and ground state.", "In our tests on ten oxides and oxychlorides of divalent Cu, the gap in r²SCAN with a U missed measured ones by 0.4 eV on average, and was from 1.0 too narrow to 0.4 too wide.", "r²SCAN+U can choose the wrong magnetic order, or give one to a crystal that really has none."], "caution": "Some of these results are doubtful; see the notes after them.", "values": {"sites": {"Cu1": {"Vzz_1e21_V_per_m2": -19.6, "asymmetry": 0.16, "Vzz_axis": "at 89° to its shortest bond (to O)", "isotope": "63Cu", "quadrupole_coupling_size_MHz": 104, "highest_NQR_line_MHz": 52.4}, "Cu2": {"Vzz_1e21_V_per_m2": -19.7, "asymmetry": 0.21, "Vzz_axis": "at 88° to its shortest bond (to O)", "isotope": "63Cu", "quadrupole_coupling_size_MHz": 105, "highest_NQR_line_MHz": 52.8}, "Cu3": {"Vzz_1e21_V_per_m2": -19.2, "asymmetry": 0.14, "Vzz_axis": "at 89° to its shortest bond (to O)", "isotope": "63Cu", "quadrupole_coupling_size_MHz": 102, "highest_NQR_line_MHz": 51.3}, "Cu4": {"Vzz_1e21_V_per_m2": -19.9, "asymmetry": 0.24, "Vzz_axis": "at 88° to its shortest bond (to O)", "isotope": "63Cu", "quadrupole_coupling_size_MHz": 106, "highest_NQR_line_MHz": 53.5}, "Cu5": {"Vzz_1e21_V_per_m2": -20.4, "asymmetry": 0.15, "Vzz_axis": "at 84° to its shortest bond (to O)", "isotope": "63Cu", "quadrupole_coupling_size_MHz": 108, "highest_NQR_line_MHz": 54.4}, "Cu6": {"Vzz_1e21_V_per_m2": -21.5, "asymmetry": 0.06, "Vzz_axis": "at 84° to its shortest bond (to O)", "isotope": "63Cu", "quadrupole_coupling_size_MHz": 115, "highest_NQR_line_MHz": 57.3}, "Cu7": {"Vzz_1e21_V_per_m2": -20.6, "asymmetry": 0.07, "Vzz_axis": "at 88° to its shortest bond (to O)", "isotope": "63Cu", "quadrupole_coupling_size_MHz": 109, "highest_NQR_line_MHz": 54.7}, "Cu8": {"Vzz_1e21_V_per_m2": -20.0, "asymmetry": 0.21, "Vzz_axis": "at 88° to its shortest bond (to O)", "isotope": "63Cu", "quadrupole_coupling_size_MHz": 107, "highest_NQR_line_MHz": 53.7}, "Zn1": {"Vzz_1e21_V_per_m2": 4.25, "asymmetry": 0.12, "isotope": "67Zn", "quadrupole_coupling_size_MHz": 12.5, "highest_NQR_line_MHz": 3.75}, "Zn2": {"Vzz_1e21_V_per_m2": 4.39, "asymmetry": 0.11, "isotope": "67Zn", "quadrupole_coupling_size_MHz": 12.9, "highest_NQR_line_MHz": 3.87}, "W1": {"Vzz_1e21_V_per_m2": 18.8, "asymmetry": 0.4}, "W2": {"Vzz_1e21_V_per_m2": 26.0, "asymmetry": 0.19}, "W3": {"Vzz_1e21_V_per_m2": 20.0, "asymmetry": 0.73}, "W4": {"Vzz_1e21_V_per_m2": 22.4, "asymmetry": 0.2}, "W5": {"Vzz_1e21_V_per_m2": 20.8, "asymmetry": 0.49}, "W6": {"Vzz_1e21_V_per_m2": 20.9, "asymmetry": 0.33}, "W7": {"Vzz_1e21_V_per_m2": 20.9, "asymmetry": 0.44}, "W8": {"Vzz_1e21_V_per_m2": 21.4, "asymmetry": 0.41}, "W9": {"Vzz_1e21_V_per_m2": 18.6, "asymmetry": 0.21}, "W10": {"Vzz_1e21_V_per_m2": 25.1, "asymmetry": 0.39}, "O1": {"Vzz_1e21_V_per_m2": -4.29, "asymmetry": 0.15, "isotope": "17O", "quadrupole_coupling_size_MHz": 2.66, "highest_NQR_line_MHz": 0.793}, "O2": {"Vzz_1e21_V_per_m2": -4.18, "asymmetry": 0.17, "isotope": "17O", "quadrupole_coupling_size_MHz": 2.59, "highest_NQR_line_MHz": 0.772}, "O3": {"Vzz_1e21_V_per_m2": 2.91, "asymmetry": 0.56, "isotope": "17O", "quadrupole_coupling_size_MHz": 1.8, "highest_NQR_line_MHz": 0.512}, "O4": {"Vzz_1e21_V_per_m2": -3.8, "asymmetry": 0.89, "isotope": "17O", "quadrupole_coupling_size_MHz": 2.35, "highest_NQR_line_MHz": 0.633}, "O5": {"Vzz_1e21_V_per_m2": -6.24, "asymmetry": 0.54, "isotope": "17O", "quadrupole_coupling_size_MHz": 3.86, "highest_NQR_line_MHz": 1.1}, "O6": {"Vzz_1e21_V_per_m2": -6.19, "asymmetry": 0.58, "isotope": "17O", "quadrupole_coupling_size_MHz": 3.83, "highest_NQR_line_MHz": 1.09}, "O7": {"Vzz_1e21_V_per_m2": -2.67, "asymmetry": 0.54, "isotope": "17O", "quadrupole_coupling_size_MHz": 1.66, "highest_NQR_line_MHz": 0.473}, "O8": {"Vzz_1e21_V_per_m2": 3.12, "asymmetry": 0.74, "isotope": "17O", "quadrupole_coupling_size_MHz": 1.93, "highest_NQR_line_MHz": 0.534}, "O9": {"Vzz_1e21_V_per_m2": -4.5, "asymmetry": 0.18, "isotope": "17O", "quadrupole_coupling_size_MHz": 2.78, "highest_NQR_line_MHz": 0.829}, "O10": {"Vzz_1e21_V_per_m2": -3.66, "asymmetry": 0.51, "isotope": "17O", "quadrupole_coupling_size_MHz": 2.27, "highest_NQR_line_MHz": 0.65}, "O11": {"Vzz_1e21_V_per_m2": 1.84, "asymmetry": 0.91, "isotope": "17O", "quadrupole_coupling_size_MHz": 1.14, "highest_NQR_line_MHz": 0.306}, "O12": {"Vzz_1e21_V_per_m2": -3.88, "asymmetry": 0.9, "isotope": "17O", "quadrupole_coupling_size_MHz": 2.4, "highest_NQR_line_MHz": 0.645}, "O13": {"Vzz_1e21_V_per_m2": -6.26, "asymmetry": 0.55, "isotope": "17O", "quadrupole_coupling_size_MHz": 3.88, "highest_NQR_line_MHz": 1.1}, "O14": {"Vzz_1e21_V_per_m2": -6.13, "asymmetry": 0.53, "isotope": "17O", "quadrupole_coupling_size_MHz": 3.79, "highest_NQR_line_MHz": 1.08}, "O15": {"Vzz_1e21_V_per_m2": -2.73, "asymmetry": 0.52, "isotope": "17O", "quadrupole_coupling_size_MHz": 1.69, "highest_NQR_line_MHz": 0.484}, "O16": {"Vzz_1e21_V_per_m2": 3.13, "asymmetry": 0.75, "isotope": "17O", "quadrupole_coupling_size_MHz": 1.94, "highest_NQR_line_MHz": 0.534}, "O17": {"Vzz_1e21_V_per_m2": -4.51, "asymmetry": 0.19, "isotope": "17O", "quadrupole_coupling_size_MHz": 2.79, "highest_NQR_line_MHz": 0.831}, "O18": {"Vzz_1e21_V_per_m2": -3.59, "asymmetry": 0.44, "isotope": "17O", "quadrupole_coupling_size_MHz": 2.22, "highest_NQR_line_MHz": 0.644}, "O19": {"Vzz_1e21_V_per_m2": -2.12, "asymmetry": 0.85, "isotope": "17O", "quadrupole_coupling_size_MHz": 1.31, "highest_NQR_line_MHz": 0.356}, "O20": {"Vzz_1e21_V_per_m2": -2.96, "asymmetry": 0.49, "isotope": "17O", "quadrupole_coupling_size_MHz": 1.83, "highest_NQR_line_MHz": 0.526}, "O21": {"Vzz_1e21_V_per_m2": -6.24, "asymmetry": 0.52, "isotope": "17O", "quadrupole_coupling_size_MHz": 3.86, "highest_NQR_line_MHz": 1.11}, "O22": {"Vzz_1e21_V_per_m2": -5.97, "asymmetry": 0.56, "isotope": "17O", "quadrupole_coupling_size_MHz": 3.69, "highest_NQR_line_MHz": 1.05}, "O23": {"Vzz_1e21_V_per_m2": -2.85, "asymmetry": 0.41, "isotope": "17O", "quadrupole_coupling_size_MHz": 1.77, "highest_NQR_line_MHz": 0.514}, "O24": {"Vzz_1e21_V_per_m2": 3.07, "asymmetry": 0.73, "isotope": "17O", "quadrupole_coupling_size_MHz": 1.9, "highest_NQR_line_MHz": 0.526}, "O25": {"Vzz_1e21_V_per_m2": -3.38, "asymmetry": 0.7, "isotope": "17O", "quadrupole_coupling_size_MHz": 2.09, "highest_NQR_line_MHz": 0.582}, "O26": {"Vzz_1e21_V_per_m2": -4.23, "asymmetry": 0.21, "isotope": "17O", "quadrupole_coupling_size_MHz": 2.62, "highest_NQR_line_MHz": 0.778}, "O27": {"Vzz_1e21_V_per_m2": 3.09, "asymmetry": 0.72, "isotope": "17O", "quadrupole_coupling_size_MHz": 1.91, "highest_NQR_line_MHz": 0.529}, "O28": {"Vzz_1e21_V_per_m2": -2.77, "asymmetry": 0.51, "isotope": "17O", "quadrupole_coupling_size_MHz": 1.72, "highest_NQR_line_MHz": 0.492}, "O29": {"Vzz_1e21_V_per_m2": -5.49, "asymmetry": 0.38, "isotope": "17O", "quadrupole_coupling_size_MHz": 3.4, "highest_NQR_line_MHz": 0.993}, "O30": {"Vzz_1e21_V_per_m2": -6.25, "asymmetry": 0.52, "isotope": "17O", "quadrupole_coupling_size_MHz": 3.87, "highest_NQR_line_MHz": 1.11}, "O31": {"Vzz_1e21_V_per_m2": -3.09, "asymmetry": 0.48, "isotope": "17O", "quadrupole_coupling_size_MHz": 1.91, "highest_NQR_line_MHz": 0.55}, "O32": {"Vzz_1e21_V_per_m2": 3.05, "asymmetry": 0.72, "isotope": "17O", "quadrupole_coupling_size_MHz": 1.89, "highest_NQR_line_MHz": 0.523}, "O33": {"Vzz_1e21_V_per_m2": -3.25, "asymmetry": 0.69, "isotope": "17O", "quadrupole_coupling_size_MHz": 2.01, "highest_NQR_line_MHz": 0.56}, "O34": {"Vzz_1e21_V_per_m2": -4.23, "asymmetry": 0.21, "isotope": "17O", "quadrupole_coupling_size_MHz": 2.62, "highest_NQR_line_MHz": 0.778}, "O35": {"Vzz_1e21_V_per_m2": 3.1, "asymmetry": 0.73, "isotope": "17O", "quadrupole_coupling_size_MHz": 1.92, "highest_NQR_line_MHz": 0.53}, "O36": {"Vzz_1e21_V_per_m2": -2.71, "asymmetry": 0.49, "isotope": "17O", "quadrupole_coupling_size_MHz": 1.68, "highest_NQR_line_MHz": 0.483}, "O37": {"Vzz_1e21_V_per_m2": -5.72, "asymmetry": 0.32, "isotope": "17O", "quadrupole_coupling_size_MHz": 3.54, "highest_NQR_line_MHz": 1.04}, "O38": {"Vzz_1e21_V_per_m2": -6.38, "asymmetry": 0.58, "isotope": "17O", "quadrupole_coupling_size_MHz": 3.95, "highest_NQR_line_MHz": 1.12}, "O39": {"Vzz_1e21_V_per_m2": -2.93, "asymmetry": 0.6, "isotope": "17O", "quadrupole_coupling_size_MHz": 1.81, "highest_NQR_line_MHz": 0.513}, "O40": {"Vzz_1e21_V_per_m2": 3.18, "asymmetry": 0.74, "isotope": "17O", "quadrupole_coupling_size_MHz": 1.97, "highest_NQR_line_MHz": 0.544}}}, "structure": {"cell": {"a": 4.705, "b": 7.507, "c": 19.111, "alpha": 88.14, "beta": 81.41, "gamma": 86.69}, "sites": [["Cu", "1a", 0, 0, 0], ["Cu", "1a", 0.0444, 0.6127, 0.9651], ["Cu", "1a", 0.2088, 0.6022, 0.7997], ["Cu", "1a", 0.2538, 0.2159, 0.7646], ["Cu", "1a", 0.4149, 0.2066, 0.5977], ["Cu", "1a", 0.599, 0.804, 0.3998], ["Cu", "1a", 0.7894, 0.399, 0.2013], ["Cu", "1a", 0.836, 0.0109, 0.1649], ["Zn", "1a", 0.4251, 0.8062, 0.5725], ["Zn", "1a", 0.6145, 0.4018, 0.3721], ["W", "1a", 0.0243, 0.5172, 0.4959], ["W", "1a", 0.0245, 0.0986, 0.4659], ["W", "1a", 0.2138, 0.1109, 0.2969], ["W", "1a", 0.2099, 0.6976, 0.2674], ["W", "1a", 0.4172, 0.7114, 0.099], ["W", "1a", 0.418, 0.3007, 0.0663], ["W", "1a", 0.6285, 0.3135, 0.8983], ["W", "1a", 0.6293, 0.9021, 0.8658], ["W", "1a", 0.8327, 0.9179, 0.6978], ["W", "1a", 0.8393, 0.502, 0.6644], ["O", "1a", 0.005, 0.1717, 0.2245], ["O", "1a", 0.0439, 0.4444, 0.7379], ["O", "1a", 0.0698, 0.0936, 0.6969], ["O", "1a", 0.0876, 0.748, 0.6497], ["O", "1a", 0.1079, 0.8022, 0.1729], ["O", "1a", 0.1431, 0.4127, 0.5901], ["O", "1a", 0.1714, 0.4709, 0.1113], ["O", "1a", 0.1844, 0.1231, 0.067], ["O", "1a", 0.2119, 0.7723, 0.0256], ["O", "1a", 0.2347, 0.0485, 0.5383], ["O", "1a", 0.2601, 0.6928, 0.494], ["O", "1a", 0.2766, 0.3457, 0.4491], ["O", "1a", 0.3185, 0.4052, 0.972], ["O", "1a", 0.3272, 0.0081, 0.3915], ["O", "1a", 0.3827, 0.0729, 0.9105], ["O", "1a", 0.3942, 0.7255, 0.8665], ["O", "1a", 0.4225, 0.3749, 0.8249], ["O", "1a", 0.4201, 0.6433, 0.339], ["O", "1a", 0.4483, 0.2876, 0.2941], ["O", "1a", 0.4575, 0.9385, 0.2522], ["O", "1a", 0.517, 0.6056, 0.1924], ["O", "1a", 0.5273, 0.0077, 0.7717], ["O", "1a", 0.5981, 0.6778, 0.7089], ["O", "1a", 0.5993, 0.3281, 0.6669], ["O", "1a", 0.6259, 0.9823, 0.6262], ["O", "1a", 0.6247, 0.2392, 0.1388], ["O", "1a", 0.653, 0.8881, 0.0971], ["O", "1a", 0.6625, 0.5402, 0.0533], ["O", "1a", 0.7281, 0.6057, 0.5717], ["O", "1a", 0.7285, 0.2085, 0.9915], ["O", "1a", 0.7867, 0.2779, 0.5097], ["O", "1a", 0.7815, 0.9249, 0.4713], ["O", "1a", 0.8142, 0.5805, 0.4252], ["O", "1a", 0.8337, 0.8408, 0.9389], ["O", "1a", 0.8636, 0.4908, 0.8966], ["O", "1a", 0.8735, 0.1423, 0.8526], ["O", "1a", 0.9142, 0.2007, 0.3728], ["O", "1a", 0.9381, 0.8108, 0.791], ["O", "1a", 0.9669, 0.872, 0.3118], ["O", "1a", 0.9713, 0.521, 0.2706]], "relaxed_in": "r²SCAN+U (U = 3 eV on Cu and 3 eV on W)", "starting_structure": "a calculated one from the Alexandria database"}, "ground_state": {"method": "r²SCAN+U", "program": "dft", "energy_above_hull_meV_per_atom": 2, "magnetic_order": "antiferromagnetic"}, "notes_on_the_results": {"notes": ["By Löwdin's projections, Cu5's d orbitals hold 9.22 electrons, and dxy + dx²−y² − (dxz + dyz)/2 − dz² is −0.70, with z along the axis of Vzz; Cu6's d orbitals hold 9.21 electrons, and dxy + dx²−y² − (dxz + dyz)/2 − dz² is −0.70, with z along the axis of Vzz; Cu7's d orbitals hold 9.22 electrons, and dxy + dx²−y² − (dxz + dyz)/2 − dz² is −0.70, with z along the axis of Vzz. These counts move charge from anions to cations, so they compare only between sites with like neighbours, and to about 0.03 electron. A positive imbalance makes Vzz more positive, but uneven p orbitals, which aren't counted, often outweigh it.", "We haven't compared a gradient at W1, W2, W3, W4, W5, W6, W7, W8, W9 and W10 with measurement, so the known error doesn't cover it.", "Where the asymmetry is near 1, Vzz's sign and axis say little.", "The remaining notes are on the crystal's structure and ground state.", "The electrons with a U may settle in several states, and this is the lowest that a search found in this cell."]}, "run_times": {"this_property": ["r²SCAN+U single point with electric field gradients (120 atoms, 36 k-points, spin-polarised): 17 min on 32 vCPUs (Intel Xeon).", "r²SCAN+U single point (120 atoms, 36 k-points, spin-polarised): 31 min on 32 vCPUs (Intel Xeon).", "Together these used 25 vCPU-hours."]}}